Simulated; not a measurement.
{"material": "Mg(0001) on Mo₂C(110) (ζ-Fe₂N structure)", "family": "metal films on conducting carbides and nitrides", "design": {"metal": "Mg(0001)", "substrate": "Mo2C(110)"}, "interface": "Mg(0001) on Mo₂C(110) (ζ-Fe₂N structure)", "metal_structure": "hcp", "model": "A clean film on a clean face, at 0 K. It is strained to a common cell with at least six of its atoms to a layer, and never to a smaller one or a multiple of that, even where the two lattices match, so it usually meets the face at many different sites. The work of adhesion is the work to part them, or twice the metal's surface energy if that is less. The contact angle follows from it by the Young–Dupré equation.", "method": "r²SCAN+rVV10 with PAW at 450 eV, in the DFT code. The learned potential PET-MAD searched for the face's reconstruction and the film's placing, and DFT relaxed the lowest that it found, with the ceramic's lower half held and the film's outer layers rigid. There is no dipole correction. Each material's crystal and surface energy, and an insulator's band edges, were calculated once beforehand, and aren't among this design's timed runs.", "check_against_measurements": {"summary": "The work of adhesion was compared with published wetting, mostly read at second hand (Samsonov 1980, Xiao 1996, Nicholas 1998, Frage 2002, and others). Nearly all is of liquid drops, whose works were divided by 0.78, the median ratio of the liquids' measured tensions to the calculated surface energies. Only six pairs on these crystals were scored, too few for a verdict. Changes between Ag, Cu, Co and Ni on TiN were 0.89 J/m² off, against 1.68 for predicting none. The one change of substrate was 2.7 J/m² off, against a single doubtful angle for Co on ZrN, so the least change is supported only for a change of metal. On TiN and TiC, Ag, Cu, Co and Sn came out 0.5 to 1.2 J/m² too high. Pairs that reacted in the laboratory or were disputed were left out, though some are allowed here, such as Co on TiC. The angle was not scored, and the height is unchecked. Those six are all on the rock salt structure. Two that were found later, Cu on Mo₂C and Ag on Ti₂SnC, were missed by 0.1 and 0.2 J/m². The second was calculated to wet fully, so its value is just twice silver's surface energy. The other structures are unchecked, as are films of Sb, Bi and compounds.", "properties": {"work of adhesion": {"bar": "missed, with an error in a change of 1.30 J/m² where at most 0.45 was allowed, on 4 independent changes where 8 were needed", "least_change_taken_as_resolved": "1.5 J/m²"}}}, "known_limit": "The work to part is the strained film's, while the metal's surface energy is the unstrained one. The contact angle, the cap on the work of adhesion and any interface energy therefore mix the two, and may be biased where the strain changes the film's area by over 5%, as it does in this cell. The size of that bias wasn't calculated.", "caution": "Some of these results are doubtful; see the notes after them.", "work_of_adhesion_J_per_m2": 1.33, "work_to_part_J_per_m2": 2.85, "work_to_part_before_sides_relax_J_per_m2": 4.15, "work_to_part_by_PET_MAD_J_per_m2": 2.58, "given_back_as_sides_relax_J_per_m2": {"film": 0.9, "ceramic": 0.4}, "contact_angle_degrees": 0, "metal_surface_energy_J_per_m2": 0.66, "ceramic_surface_energy_mean_of_both_faces_J_per_m2": 3.33, "first_layer_above_highest_ceramic_atom_angstrom": 1.7, "first_layer_to_nearest_ceramic_atom": {"Mg–Mo": {"least_angstrom": 2.83, "mean_angstrom": 2.92, "film_atoms": 10, "film_atoms_near_the_least": 10, "near_means_within_angstrom": 0.35}, "Mg–C": {"least_angstrom": 2.19, "mean_angstrom": 3.13, "film_atoms": 10, "film_atoms_near_the_least": 4, "near_means_within_angstrom": 0.35}}, "in_the_top_angstrom_of_a_cell_of_the_bare_face": "4 Mo and 2 C", "area_angstrom2": 79.7, "film_principal_strains": [-0.0371, -0.0575], "angle_as_laid_between_film_shortest_in_plane_bond_and_face_shortest_repeat_degrees": 30.5, "k_mesh": [5, 2, 1], "crystals": ["Mo₂C is indexed in Pbcn, with a = 4.718 Å, b = 6.040 Å, c = 5.197 Å, as DFT relaxed it. It started from the Materials Project's entry mp-1552, which PET-MAD relaxed first."], "structure_relaxed_by_PET_MAD": {"cell_angstrom": [[0.0, 5.197, 0.0], [-15.329, 0.0, 0.0], [0.0, 0.0, 31.096]], "elements": ["Mo", "Mo", "Mo", "Mo", "Mo", "Mo", "Mo", "Mo", "C", "C", "C", "C", "C", "C", "C", "C", "Mo", "Mo", "Mo", "Mo", "Mo", "Mo", "Mo", "Mo", "Mo", "Mo", "Mo", "Mo", "Mo", "Mo", "Mo", "Mo", "C", "C", "C", "C", "C", "C", "C", "C", "Mo", "Mo", "Mo", "Mo", "Mo", "Mo", "Mo", "Mo", "Mo", "Mo", "Mo", "Mo", "Mo", "Mo", "Mo", "Mo", "C", "C", "C", "C", "C", "C", "C", "C", "Mo", "Mo", "Mo", "Mo", "Mo", "Mo", "Mo", "Mo", "Mg", "Mg", "Mg", "Mg", "Mg", "Mg", "Mg", "Mg", "Mg", "Mg", "Mg", "Mg", "Mg", "Mg", "Mg", "Mg", "Mg", "Mg", "Mg", "Mg", "Mg", "Mg", "Mg", "Mg", "Mg", "Mg", "Mg", "Mg", "Mg", "Mg", "Mg", "Mg", "Mg", "Mg", "Mg", "Mg", "Mg", "Mg", "Mg", "Mg"], "positions_angstrom": [[-3.366, 2.209, 5.5], [-11.03, 2.209, 5.5], [-7.199, 0.388, 5.5], [-14.864, 0.388, 5.5], [-0.824, 3.112, 6.356], [-8.489, 3.112, 6.356], [-4.656, 4.683, 6.356], [-12.32, 4.683, 6.356], [-2.696, 4.009, 5.951], [-10.36, 4.009, 5.951], [-6.528, 3.788, 5.952], [-14.193, 3.788, 5.952], [-0.053, 1.306, 7.166], [-7.717, 1.306, 7.166], [-3.885, 1.293, 7.166], [-11.549, 1.293, 7.166], [-1.97, 0.374, 7.127], [-9.634, 0.374, 7.127], [-5.802, 2.224, 7.127], [-13.467, 2.224, 7.127], [-6.932, 4.766, 8.102], [-14.597, 4.766, 8.102], [-3.101, 3.03, 8.102], [-10.766, 3.03, 8.102], [-0.57, 2.206, 8.992], [-8.235, 2.206, 8.992], [-4.404, 0.393, 8.992], [-12.068, 0.393, 8.992], [-5.556, 3.013, 9.909], [-13.221, 3.013, 9.909], [-1.724, 4.783, 9.909], [-9.388, 4.783, 9.909], [-7.485, 3.898, 9.95], [-15.149, 3.898, 9.95], [-3.652, 3.898, 9.95], [-11.317, 3.898, 9.95], [-4.819, 1.299, 10.863], [-12.475, 1.294, 10.851], [-0.986, 1.302, 10.851], [-8.643, 1.302, 10.862], [-6.74, 0.399, 10.913], [-14.403, 0.399, 10.904], [-2.913, 2.199, 10.908], [-10.565, 2.198, 10.907], [-4.082, 4.795, 11.82], [-11.727, 4.794, 11.813], [-0.244, 2.997, 11.81], [-7.901, 3.003, 11.82], [-5.302, 2.221, 12.717], [-12.96, 2.213, 12.69], [-1.474, 0.385, 12.696], [-9.131, 0.375, 12.71], [-6.472, 4.845, 13.685], [-14.134, 4.82, 13.637], [-2.651, 2.972, 13.657], [-10.293, 2.95, 13.668], [-4.568, 3.91, 13.729], [-12.214, 3.902, 13.691], [-0.728, 3.889, 13.693], [-8.387, 3.884, 13.71], [-1.884, 1.301, 14.58], [-9.526, 1.261, 14.595], [-5.704, 1.332, 14.618], [-13.374, 1.302, 14.552], [-15.301, 2.149, 14.557], [-7.628, 2.153, 14.601], [-3.811, 0.465, 14.57], [-11.456, 0.429, 14.589], [-1.173, 4.83, 15.473], [-8.782, 4.804, 15.517], [-4.991, 3.001, 15.537], [-12.615, 2.938, 15.471], [-11.115, 4.637, 17.382], [-9.905, 7.378, 16.533], [-13.84, 5.493, 16.446], [-12.253, 7.257, 18.176], [-16.249, 5.506, 18.205], [-14.912, 8.198, 17.398], [-18.908, 4.858, 17.398], [-17.684, 7.504, 16.514], [-21.558, 5.642, 16.587], [-22.621, 8.287, 17.505], [-11.562, 5.501, 20.43], [-10.035, 8.123, 20.116], [-14.707, 5.595, 20.509], [-13.314, 8.21, 20.575], [-18.131, 5.519, 20.469], [-16.518, 8.135, 20.132], [-21.046, 5.026, 19.986], [-19.846, 7.572, 18.694], [-8.628, 5.512, 18.743], [-22.47, 7.672, 20.482], [-10.228, 4.639, 23.034], [-8.695, 7.238, 23.034], [-13.294, 4.639, 23.034], [-11.761, 7.238, 23.034], [-16.36, 4.639, 23.034], [-14.827, 7.238, 23.034], [-19.425, 4.639, 23.034], [-17.892, 7.238, 23.034], [-22.491, 4.639, 23.034], [-20.958, 7.238, 23.034], [-11.761, 5.506, 25.596], [-10.228, 8.104, 25.596], [-14.827, 5.506, 25.596], [-13.294, 8.104, 25.596], [-17.892, 5.506, 25.596], [-16.359, 8.104, 25.596], [-20.958, 5.506, 25.596], [-19.425, 8.104, 25.596], [-8.695, 5.506, 25.596], [-22.491, 8.104, 25.596]]}, "structure_relaxed_by_DFT": {"cell_angstrom": [[0.0, 5.197, 0.0], [-15.329, 0.0, 0.0], [0.0, 0.0, 31.096]], "elements": ["Mo", "Mo", "Mo", "Mo", "Mo", "Mo", "Mo", "Mo", "C", "C", "C", "C", "C", "C", "C", "C", "Mo", "Mo", "Mo", "Mo", "Mo", "Mo", "Mo", "Mo", "Mo", "Mo", "Mo", "Mo", "Mo", "Mo", "Mo", "Mo", "C", "C", "C", "C", "C", "C", "C", "C", "Mo", "Mo", "Mo", "Mo", "Mo", "Mo", "Mo", "Mo", "Mo", "Mo", "Mo", "Mo", "Mo", "Mo", "Mo", "Mo", "C", "C", "C", "C", "C", "C", "C", "C", "Mo", "Mo", "Mo", "Mo", "Mo", "Mo", "Mo", "Mo", "Mg", "Mg", "Mg", "Mg", "Mg", "Mg", "Mg", "Mg", "Mg", "Mg", "Mg", "Mg", "Mg", "Mg", "Mg", "Mg", "Mg", "Mg", "Mg", "Mg", "Mg", "Mg", "Mg", "Mg", "Mg", "Mg", "Mg", "Mg", "Mg", "Mg", "Mg", "Mg", "Mg", "Mg", "Mg", "Mg", "Mg", "Mg", "Mg", "Mg"], "positions_angstrom": [[-3.366, 2.209, 5.5], [-11.03, 2.209, 5.5], [-7.199, 0.388, 5.5], [-14.864, 0.388, 5.5], [-0.824, 3.112, 6.356], [-8.489, 3.112, 6.356], [-4.656, 4.683, 6.356], [-12.32, 4.683, 6.356], [-2.696, 4.009, 5.951], [-10.36, 4.009, 5.951], [-6.528, 3.788, 5.952], [-14.193, 3.788, 5.952], [-0.053, 1.306, 7.166], [-7.717, 1.306, 7.166], [-3.885, 1.293, 7.166], [-11.549, 1.293, 7.166], [-1.97, 0.374, 7.127], [-9.634, 0.374, 7.127], [-5.802, 2.224, 7.127], [-13.467, 2.224, 7.127], [-6.932, 4.766, 8.102], [-14.597, 4.766, 8.102], [-3.101, 3.03, 8.102], [-10.766, 3.03, 8.102], [-0.57, 2.206, 8.992], [-8.235, 2.206, 8.992], [-4.404, 0.393, 8.992], [-12.068, 0.393, 8.992], [-5.556, 3.013, 9.909], [-13.221, 3.013, 9.909], [-1.724, 4.783, 9.909], [-9.388, 4.783, 9.909], [-7.485, 3.898, 9.95], [-15.149, 3.898, 9.95], [-3.652, 3.898, 9.95], [-11.317, 3.898, 9.95], [-4.812, 1.3, 10.867], [-12.472, 1.293, 10.865], [-0.978, 1.3, 10.861], [-8.642, 1.304, 10.867], [-6.748, 0.415, 10.89], [-14.412, 0.413, 10.886], [-2.919, 2.187, 10.889], [-10.581, 2.184, 10.89], [-4.076, 4.8, 11.814], [-11.734, 4.789, 11.81], [-0.245, 2.998, 11.806], [-7.9, 3.001, 11.814], [-5.356, 2.221, 12.712], [-13.02, 2.208, 12.696], [-1.528, 0.391, 12.698], [-9.187, 0.379, 12.705], [-6.515, 4.833, 13.621], [-14.18, 4.808, 13.597], [-2.69, 2.99, 13.612], [-10.342, 2.97, 13.61], [-4.604, 3.918, 13.712], [-12.257, 3.91, 13.69], [-0.766, 3.884, 13.683], [-8.426, 3.878, 13.697], [-1.949, 1.301, 14.558], [-9.598, 1.273, 14.563], [-5.768, 1.324, 14.583], [-13.442, 1.301, 14.544], [-15.361, 2.151, 14.56], [-7.686, 2.145, 14.585], [-3.867, 0.465, 14.57], [-11.516, 0.441, 14.58], [-1.196, 4.835, 15.452], [-8.811, 4.816, 15.468], [-5.037, 3.001, 15.493], [-12.646, 2.935, 15.454], [-11.136, 4.648, 17.349], [-9.936, 7.385, 16.519], [-13.874, 5.47, 16.45], [-12.296, 7.284, 18.164], [-16.31, 5.498, 18.192], [-14.973, 8.182, 17.372], [-18.965, 4.854, 17.37], [-17.739, 7.519, 16.501], [-21.6, 5.647, 16.575], [-22.66, 8.298, 17.467], [-11.629, 5.478, 20.405], [-10.108, 8.097, 20.161], [-14.743, 5.588, 20.48], [-13.364, 8.201, 20.567], [-18.149, 5.526, 20.457], [-16.564, 8.143, 20.131], [-21.08, 5.065, 20.039], [-19.89, 7.589, 18.719], [-8.665, 5.496, 18.801], [-22.521, 7.725, 20.459], [-10.227, 4.647, 22.998], [-8.694, 7.245, 22.998], [-13.293, 4.647, 22.998], [-11.76, 7.245, 22.998], [-16.359, 4.647, 22.998], [-14.826, 7.245, 22.998], [-19.425, 4.647, 22.998], [-17.892, 7.245, 22.998], [-22.49, 4.647, 22.998], [-20.958, 7.245, 22.998], [-11.76, 5.513, 25.561], [-10.227, 8.112, 25.561], [-14.826, 5.513, 25.561], [-13.293, 8.112, 25.561], [-17.892, 5.513, 25.561], [-16.359, 8.112, 25.561], [-20.958, 5.513, 25.561], [-19.425, 8.112, 25.561], [-8.694, 5.513, 25.561], [-22.49, 8.112, 25.561]]}, "work_of_adhesion_is_capped": "The calculated work to part is larger than the metal's own work of cohesion, so the work of adhesion is the latter. The work to part is the interface's, and a margin of under about 0.1 J/m² doesn't settle which would break first.", "notes_on_the_results": {"warnings": ["The first layer's atoms have moved sideways against one another by 0.9 Å in rms, so that layer has turned or rearranged under the rest of the film, and the results are for that structure. In PET-MAD this placing takes 2.58 J/m² to part, against a median of 2.57 for all 16.", "The first layer has been pulled out of shape. For 1 of its 10 Mg, the nearest atom of the film's other layers is 4.12 Å away, against 3.09 Å as it was laid. Parting the film just behind that layer wasn't calculated.", "In every placing that PET-MAD tried, some atom left its layer, so this interface is not abrupt."]}, "run_times": ["search of a film's placings with PET-MAD (112 atoms): 110 s on 16 vCPUs (AMD EPYC).", "r²SCAN+rVV10 relaxation of a slab, 6 runs (40 to 112 atoms): 32 to 971 s each on 16 vCPUs (AMD EPYC, Intel Xeon)."]}